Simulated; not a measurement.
{"formula": "Cs3TlSb2", "space_group": "Ibam", "property": "orbital make-up of the electronic states", "method": {"name": "r²SCAN+rVV10, with Löwdin's projections of the states", "program": "our DFT code", "known_error": "In our tests on 61 crystals, our DFT code and VASP agreed within 0.05 eV on a centre and 1 point on a share nine times in ten, but another choice of orbitals often changes a share by 10 to 60% of itself, and typically moves a centre by 0.1 eV, or by 0.3 for an early metal's d and 0.7 for a metal's p."}, "notes": ["Our DFT code projects the states on free atoms' orbitals, made orthogonal by Löwdin's method, and our own script averages over energy, so counts and shares are approximate.", "A shell's centre is the mean energy of the middle 80% of its filled states, over all its element's atoms, and its marks are the means around their 10% and 90% points. Its count includes its share of the bonds, so a formally empty shell has one too.", "Energies are from the valence-band top, and states are counted down to −17 eV. A shell may have gaps between its marks, so its centre is a mean and needn't be a level. Weight in a distant band can pull a mark far out, and the centre too.", "The shares of the highest filled and the lowest empty state are means over any states that are degenerate with them. Those within 0.3 eV can differ, since a flatter band nearby can outweigh that state.", "The rest of the states lies in shells that aren't named, such as most elements' outer s, or in no orbital, as between the atoms. At the lowest empty state it is so large that the named shells are a poor description. Most metals' empty p shells aren't projected on, so their neighbours' counts and shares take in part of that weight.", "The empty d shell of Cs isn't projected on, so the other atoms' shares take in part of that weight.", "These states are calculated without spin–orbit coupling, which would split Cs 5p, Sb 5p and Tl 6p.", "The remaining notes are on the crystal's structure and ground state.", "Without spin–orbit coupling, a narrow gap in r²SCAN+rVV10 of a compound of Sb, Te, Hg or Tl can be too wide as well as too narrow."], "structure": {"cell": {"a": 8.884, "b": 16.286, "c": 7.764}, "sites": [["Cs", "4a", 0, 0, 0.25], ["Cs", "8j", 0.2191, 0.3317, 0], ["Tl", "4b", 0.5, 0, 0.25], ["Sb", "8j", 0.1828, 0.598, 0]], "relaxed_in": "r²SCAN+rVV10", "starting_structure": "a calculated one from the Alexandria database"}, "values": {"filled_shells": {"Cs 5p": {"electrons_per_atom": 6.0, "centre_eV": -9.63, "lower_mark_eV": -10.1, "upper_mark_eV": -9.1}, "Tl 6s": {"electrons_per_atom": 1.4, "centre_eV": -6.02, "lower_mark_eV": -9.4, "upper_mark_eV": -4.8}, "Tl 6p": {"electrons_per_atom": 1.9, "centre_eV": null, "lower_mark_eV": null, "upper_mark_eV": -0.8}, "Sb 5s": {"electrons_per_atom": 1.7, "centre_eV": -7.92, "lower_mark_eV": -10.0, "upper_mark_eV": -5.5}, "Sb 5p": {"electrons_per_atom": 4.1, "centre_eV": -0.88, "lower_mark_eV": -3.6, "upper_mark_eV": -0.2}}, "shares_within_0.3_eV_of_the_valence_band_top_percent": {"Sb 5p": 89, "Tl 6p": 1, "the rest": 10}, "shares_within_0.3_eV_of_the_conduction_band_bottom_percent": {"Sb 5p": 47, "Tl 6s": 23, "Tl 6p": 1, "Sb 5s": 1, "the rest": 28}, "shares_of_the_highest_filled_state_percent": {"Sb 5p": 92, "the rest": 8}, "shares_of_the_lowest_empty_state_percent": {"Sb 5s": 20, "Sb 5p": 16, "Tl 6s": 4, "the rest": 60}}, "ground_state": {"method": "r²SCAN+rVV10", "program": "our DFT code", "energy_above_hull_meV_per_atom": 29, "magnetic_order": "none"}, "notes_on_the_results": {"notes": ["Part of Tl 6p lies far down, among the s bands, which pull its lower mark down to −9.1 eV, and can pull its centre too, which comes out at −3.14 eV, so neither is given as a value.", "The highest energy at which Cs 5p holds most of the states is −9.09 eV, and the next band begins 0.10 eV above that."]}, "run_times": {"this_property": ["Our DFT code, r²SCAN+rVV10 single point with density of states (12 atoms, 4×4×4 k-mesh, 8×8×8 k-mesh for the density of states): 71 s on 16 vCPUs (Intel Xeon)."]}}